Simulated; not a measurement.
{"formula": "Yb4OCl6", "space_group": "P6_3mc", "property": "elastic stiffness", "method": {"name": "r²SCAN, from the stresses under strains of about 1% with the atoms relaxed, at 0 K", "program": "dft", "known_error": "In our tests of r²SCAN on semiconductors and insulators without moments, the bulk modulus was typically 6% from the measured one (167 crystals), and the shear modulus 4%, mostly too high (57)."}, "notes": ["The constants are the independent ones, in Voigt's notation, with x along a and y in the plane of a and b.", "The first three moduli are a polycrystal's, as Hill's means of Reuss's and Voigt's bounds, and they give the sound speeds and the Debye temperature. The hydrostatic bulk modulus is a single crystal's, in the limit of zero pressure. The minimum conductivity is Cahill's estimate of what vibrations alone would carry in the same solid fully disordered, at high temperature, and isn't the crystal's.", "An elastically stable crystal can still have unstable vibrations.", "The values leave out spin–orbit coupling.", "The remaining notes are on the crystal's structure and ground state.", "r²SCAN binds trivalent Yb too weakly, by about 0.6 eV for each Yb atom beyond its usual error, and divalent YbCl₂ by 0.4, in our tests against measurement.", "r²SCAN puts ytterbium's filled 4f states too high, so the real gap may be much wider than r²SCAN's.", "With spin–orbit coupling a gap in r²SCAN is usually too narrow, so it needn't be nearer the real one than the gap without."], "caution": "The crystal's structure or ground state is in some doubt; see the notes after the results.", "structure": {"cell": {"a": 9.051, "c": 6.819}, "sites": [["Yb", "2b", "1/3", "2/3", 0], ["Yb", "6c", 0.1976, 0.8024, 0.4334], ["O", "2b", "1/3", "2/3", 0.3256], ["Cl", "6c", 0.1384, 0.8616, 0.0464], ["Cl", "6c", 0.4643, 0.5357, 0.7213]], "relaxed_in": "r²SCAN", "starting_structure": "a calculated one from the Materials Project"}, "values": {"bulk_modulus_GPa": 46.7, "shear_modulus_GPa": 17.3, "young_modulus_GPa": 46.2, "poisson_ratio": 0.34, "elastically_stable": true, "elastic_constants_GPa": {"C11": 72.4, "C12": 38.5, "C13": 30.6, "C33": 76.1, "C44": 15.1}, "density_g_per_cm3": 6.32, "hydrostatic_bulk_modulus_GPa": 46.7, "bulk_modulus_bounds_GPa": [46.7, 46.7], "shear_modulus_bounds_GPa": [17.1, 17.5], "universal_anisotropy_index": 0.13, "bulk_over_shear_modulus": 2.7, "young_moduli_along_x_y_z_GPa": [48.7, 48.7, 59.2], "linear_compressibilities_along_x_y_z_per_TPa": [6.93, 6.93, 7.57], "longitudinal_sound_speed_km_per_s": 3.32, "transverse_sound_speed_km_per_s": 1.65, "mean_sound_speed_km_per_s": 1.86, "debye_temperature_K": 197, "minimum_lattice_thermal_conductivity_W_per_m_K": 0.47}, "ground_state": {"method": "r²SCAN", "program": "dft", "energy_above_hull_meV_per_atom": 0, "magnetic_order": "none"}, "notes_on_the_results": {"notes": ["The remaining notes are on the crystal's structure and ground state.", "The ground state's band edges weren't searched for again with spin–orbit coupling, so its gap with that may be too wide."]}, "run_times": {"this_property": ["r²SCAN relaxation in a fixed cell for the elastic constants, 5 runs (22 atoms, 150 k-points): from 27 s (2 steps) to 2.0 min (4 steps) on 16 vCPUs (AMD EPYC), summing to 5.6 min.", "r²SCAN single point for the elastic constants (22 atoms, 150 k-points): 48 s on 4 vCPUs (AMD EPYC).", "Together these used 93 vCPU-minutes."]}}